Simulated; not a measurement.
{"formula": "Tl2SnAs2S6", "space_group": "P-3", "property": "Seebeck coefficient against doping and temperature", "of": {"carriers": "holes"}, "method": {"name": "Boltzmann equation at a constant relaxation time, on r²SCAN's bands with spin–orbit coupling and without rVV10", "program": "The DFT code and BoltzTraP2 26.3.1", "known_error": "In our only tests with gaps over 1 eV in r²SCAN, on three oxides and TiCoSb, whose gaps reach 2.2 eV, it fell short of all 14 measured coefficients, typically by a third."}, "notes": ["BoltzTraP2 interpolated the bands from 301 k-points that symmetry leaves distinct, and misses further points near the edges by about 2 meV.", "Each mass is that of one parabolic band with as many holes and the same conductivity or Seebeck coefficient.", "The values without an axis are for grains of all orientations side by side.", "While one sign of carrier conducts, the coefficient depends on how the relaxation time changes with energy, and not on its length. The second set of values has scattering in proportion to the density of states, which in doped crystals missed measurements by more, nearly always falling short, and sometimes had the wrong sign.", "Doping only moves the Fermi level in the static crystal's bands, which is crude at 10²¹ per cm³. Phonon drag and polarons are left out, and whether the crystal can be so doped or so heated isn't calculated.", "The remaining notes are on the crystal's structure and ground state.", "The gap in r²SCAN+rVV10 is typically 20 to 30% too narrow, by our tests."], "caution": "Some of these results are doubtful; see the notes after them.", "structure": {"cell": {"a": 6.685, "c": 7.155}, "sites": [["Tl", "2d", "1/3", "2/3", 0.3831], ["Sn", "1a", 0, 0, 0], ["As", "2d", "1/3", "2/3", 0.9253], ["S", "6g", 0.1203, 0.3347, 0.7679]], "relaxed_in": "r²SCAN+rVV10", "starting_structure": "a measured one from the Crystallography Open Database"}, "values": {"net_doping_per_cm3": [1e+18, 1e+19, 1e+20, 1e+21], "seebeck_coefficient_microvolt_per_K": {"300 K": [687, 489, 292, 112], "600 K": [760, 562, 364, 171], "900 K": [762, 598, 400, 204]}, "seebeck_coefficient_with_scattering_by_density_of_states_microvolt_per_K": {"300 K": [663, 465, 269, 83], "600 K": [729, 530, 332, 139], "900 K": [151, 561, 373, 179]}, "seebeck_coefficient_by_axis_microvolt_per_K": {"a": {"300 K": [680, 481, 284, 99], "600 K": [747, 549, 351, 159], "900 K": [742, 588, 390, 195]}, "c": {"300 K": [709, 511, 316, 140], "600 K": [788, 590, 392, 194], "900 K": [799, 618, 420, 219]}}, "conductivity_over_relaxation_time_1e18_per_ohm_m_s": {"300 K": [0.019, 0.19, 1.9, 18], "600 K": [0.017, 0.17, 1.7, 17], "900 K": [0.016, 0.16, 1.6, 15]}, "conductivity_over_relaxation_time_by_axis_1e18_per_ohm_m_s": {"a": {"300 K": [0.021, 0.21, 2.1, 19], "600 K": [0.018, 0.18, 1.8, 16], "900 K": [0.016, 0.15, 1.5, 14]}, "c": {"300 K": [0.014, 0.14, 1.4, 16], "600 K": [0.016, 0.16, 1.7, 18], "900 K": [0.017, 0.17, 1.7, 17]}}, "undoped_seebeck_coefficient_microvolt_per_K": {"900 K": -355}, "undoped_seebeck_coefficient_with_scattering_by_density_of_states_microvolt_per_K": {"900 K": -662}, "undoped_seebeck_coefficient_by_axis_microvolt_per_K": {"a": {"900 K": -436}, "c": {"900 K": -60}}, "undoped_conductivity_over_relaxation_time_1e18_per_ohm_m_s": {"900 K": 0.0053}, "undoped_conductivity_over_relaxation_time_by_axis_1e18_per_ohm_m_s": {"a": {"900 K": 0.0063}, "c": {"900 K": 0.0034}}, "undoped_carriers_of_each_sign_per_cm3": {"900 K": 7.7e+16}, "fermi_level_below_the_valence_band_top_eV": {"300 K": [-0.15, -0.09, -0.03, 0.06], "600 K": [-0.35, -0.23, -0.1, 0.04], "900 K": [-0.56, -0.38, -0.2, 0.0]}, "conductivity_mass_in_electron_masses": {"300 K": [1.5, 1.5, 1.5, 1.6], "600 K": [1.6, 1.6, 1.6, 1.7], "900 K": [1.8, 1.8, 1.8, 1.9]}, "seebeck_mass_in_electron_masses": {"300 K": [4.5, 4.5, 4.4, 4.1], "600 K": [3.9, 3.9, 3.9, 3.7], "900 K": [3.5, 3.5, 3.5, 3.3]}, "highest_power_factor_over_relaxation_time_1e10_W_per_m_K2_s": {"300 K": 23, "600 K": 49, "900 K": 62}, "doping_at_that_power_factor_per_cm3": {"300 K": 6e+20, "600 K": 1e+21, "900 K": 1e+21}, "seebeck_coefficient_at_that_power_factor_microvolt_per_K": {"300 K": 152, "600 K": 171, "900 K": 204}, "gap_of_these_bands_eV": 1.25}, "ground_state": {"method": "r²SCAN+rVV10", "program": "dft", "energy_above_hull_meV_per_atom": 0, "magnetic_order": "none"}, "notes_on_the_results": {"notes": ["The undoped crystal's own electrons and holes change the coefficient by 10 μV/K or more up to 10¹⁸ per cm³ at 900 K, and the second set's often at heavier doping and lower temperature too. Those values hang on the gap, and on giving electrons and holes the same relaxation time. r²SCAN usually makes a gap too narrow. HSE06 gives these bands a gap of 1.64 eV.", "The bands have a gap of 1.25 eV, against a gap of 1.27 eV without spin–orbit coupling.", "Within 0.3 eV of their top, the valence bands have maxima at a point near k = (0.14, 0.06, 0.33) (6 valleys), at a point near k = (0.33, 0.33, 0.03) (2 valleys, shared by 2 bands, 0.06 eV lower) and at a point near k = (0.11, 0.07, 0.5) (one valley, 0.17 eV lower). Here k is in the reciprocal axes of the conventional cell. Valleys with a barrier of under 15 meV between them count as one.", "The undoped values hang on the gap, and the coefficient above all on the assumption that electrons and holes have the same relaxation time. At 900 K they hold only for a perfect crystal, since a real one's defects can outnumber so few carriers. At 300 and 600 K the gap is too wide for the sums to give them.", "The highest power factor is sought among the dopings of 10¹⁷ to 10²¹ per cm³ that give the coefficient the carriers' own sign, and leave the Fermi level within 0.5 eV of the gap. At 600 and 900 K it is still rising at one of those limits."]}, "run_times": {"this_property": ["r²SCAN single point, 2 runs (11 atoms): 9 s (4×4×4 k-mesh) and 15 s (150 k-points) on 4 vCPUs (AMD EPYC).", "r²SCAN single point with band energies, 3 runs (11 atoms, 4×4×4 k-mesh): from 11 s (bands at 15 k-points) to 14 s (bands at 26 k-points) on 4 vCPUs (AMD EPYC), summing to 38 s.", "r²SCAN+SOC single point with band energies, 3 runs (11 atoms, 4×4×4 k-mesh): from 11 s (bands at 28 k-points) to 39 s (bands at 172 k-points) on 16 vCPUs (AMD EPYC), summing to 76 s.", "BoltzTraP2, band interpolation and Boltzmann transport (11 atoms, 9 bands, 301 irreducible k-points): 5 s on 4 vCPUs (AMD EPYC).", "BoltzTraP2, band interpolation and search for valleys (11 atoms, 9 bands, 301 irreducible k-points): 3 s on 4 vCPUs (AMD EPYC).", "Together these used 25 vCPU-minutes."]}}